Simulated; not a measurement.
{"formula": "PaAs2", "space_group": "P4/nmm", "property": "relaxed structure and formation energy", "method": {"name": "r²SCAN", "program": "dft", "known_error": "On compounds of Pa to Cm in our tests, with or without rVV10, it missed over 50 measured formation enthalpies by 0.07 to 0.08 eV per atom and 147 volumes by 2.2% on average."}, "notes": ["A learned potential took the relaxation's first steps, and DFT finished it. No distortion of lower symmetry was looked for, except any that an order of spins or orbitals brings, so the crystal may be unstable against one.", "The values with spin–orbit coupling rest on a further run, with no atom moved. All the others leave it out. With Pa to Cm we haven't tested the coupling's effect on the formation energy against measurement, and it can differ much between functionals and between programs.", "The hull is built from a list of measured and predicted phases of these elements, in the same method. Most of those were relaxed by a learned potential and then loosely by DFT, which in a few left the potential's cell as it was.", "In our tests the cohesive energies of Th to Cm missed by up to 1 eV per atom.", "The states at the Fermi level are averaged over about 0.1 eV.", "A label such as As1 counts that element's sites, in the structure's order.", "Few compounds of Pa have been made, so a missing competing phase is likelier than usual.", "Protactinium has no stable isotope, so this crystal is radioactive.", "DFT can miss strong correlation in the 5f bands of protactinium, so the real states at the Fermi level may be quite different."], "structure": {"origin_choice": 2, "cell": {"a": 4.007, "c": 8.165}, "sites": [["Pa", "2c", 0.25, 0.25, 0.2785], ["As", "2a", 0.75, 0.25, 0], ["As", "2c", 0.25, 0.25, 0.6385]], "relaxed_in": "r²SCAN", "before_relaxation": {"source": "a calculated one from the Materials Project", "space_group": "P4/nmm", "origin_choice": 2, "cell": {"a": 4.017, "c": 8.129}, "sites": [["Pa", "2c", 0.25, 0.25, 0.277], ["As", "2a", 0.75, 0.25, 0], ["As", "2c", 0.25, 0.25, 0.6392]]}}, "values": {"formation_energy_eV_per_atom": -1.063, "energy_above_hull_meV_per_atom": 0, "cohesive_energy_eV_per_atom": 5.1, "band_gap_eV": 0.0, "states_at_fermi_level_per_eV_per_atom": 0.61, "unenhanced_sommerfeld_coefficient_mJ_per_K2_per_mol_of_atoms": 1.43, "density_g_per_cm3": 9.65, "volume_Å3_per_atom": 21.85, "magnetic_order": "none", "formation_energy_with_spin_orbit_eV_per_atom": -1.086, "band_gap_with_spin_orbit_eV": 0.0, "states_at_fermi_level_with_spin_orbit_per_eV_per_atom": 0.67, "dimensions_of_bonding": 3, "is_polar": false, "nearest_neighbours_Å": {"As–As": 2.83, "Pa–As": 2.91}, "neighbours": {"Pa": "9 As (4 at 2.91, 1 at 2.94 and 4 at 3.03 Å)", "As1": "4 As at 2.83 Å and 4 Pa at 3.03 Å", "As2": "5 Pa (4 at 2.91 and 1 at 2.94 Å)"}, "lowest_mixture_of_other_formulas": [{"formula": "Pa3As4", "space_group": "I-43d", "share_of_atoms": 0.778, "formation_energy_eV_per_atom": -1.183, "structure_is_from": "the Materials Project"}, {"formula": "As", "share_of_atoms": 0.222}], "energy_above_that_mixture_meV_per_atom": -143}, "measured": ["Measured at an unlisted temperature: a = 3.968 Å and c = 8.127 Å (Radiochemical and Radioanalytical Letters 32, 283, 1978; COD 8000223). The relaxed volume is 2.5% larger. Only the cell is compared, since that entry's coordinates are uncertain.", "Measured: volume 21.33 Å³/atom (diffraction)."], "notes_on_the_results": {"notes": ["Through its 9 As, Pa shares faces with 4 Pa, edges with 8 Pa, and corners with 4 Pa.", "The formation energy is relative to tetragonal Pa and black As (not its usual form).", "Learned potentials relaxed some other structures of this formula and put them higher, and DFT didn't calculate them. The nearest is in space group Pnma, and is estimated to lie about 95 meV per atom higher.", "The relaxed crystal is itself among the listed phases, one from the Materials Project, and the Materials Project or the COD lists a sample in its space group.", "No lower state came from starting with parallel or opposed spins."]}, "run_times": {"relaxation_and_ground_state": ["The learned potential PET-MAD, first guess at the structure, which DFT may not use (6 atoms): 8 s on 4 vCPUs (AMD EPYC).", "r²SCAN single point, 11 runs: from 8 s (6 atoms, 216 k-points, light settings) to 65 s (12 atoms, 108 k-points, spin-polarised, light settings) on 4 vCPUs (AMD EPYC), summing to 6.3 min.", "r²SCAN single point (12 atoms, 108 k-points, spin-polarised, light settings): 26 s on 16 vCPUs (AMD EPYC).", "r²SCAN relaxation (6 atoms, 294 k-points, 7 steps): 49 s on 4 vCPUs (AMD EPYC).", "r²SCAN relaxation (6 atoms, 648 k-points, 5 steps): 25 s on 16 vCPUs (AMD EPYC).", "r²SCAN single point with band energies (6 atoms, 384 k-points, bands at 160 k-points): 23 s on 4 vCPUs (AMD EPYC).", "r²SCAN single point with density of states (6 atoms, 144 k-points, 1,152-point k-mesh for the density of states): 13 s on 4 vCPUs (AMD EPYC).", "r²SCAN+SOC single point with density of states (6 atoms, 144 k-points, 1,152-point k-mesh for the density of states): 28 s on 16 vCPUs (AMD EPYC).", "Together these used 52 vCPU-minutes."]}}